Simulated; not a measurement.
{"property": "binding of a point defect to a dislocation", "host": "Si", "host_structure": "diamond-cubic", "dislocation": "perfect 60° dislocation", "burgers_vector": "1/2⟨110⟩, 3.85 Å long", "line": "⟨110⟩", "glide_plane": "{111}", "form": "glide set, with a 5/7 ring and its core atoms paired along the line (rings as seen along the line)", "defect": "interstitial H", "series": ["Interstitials at the perfect 60° dislocation (glide set) in Si, by defect", "Interstitial H at the dislocations of Si, by dislocation", "Interstitial H at the perfect 60° dislocation (glide set) in diamond-cubic elements, by host"], "definition": "The defect's energy in the perfect crystal less that at its best place found at the core, each over the same cell without it, so that a positive value means attraction. The defect is defined by the atoms added and removed, and may take any shape. The main value has the Fermi level at the middle of each method's own gap, and on each side the charge that HSE06 makes stable there, among those found. The cores' own bands keep their filling.", "cell": "A periodic cell of 576 atoms, 15.4 Å long along the line, has two straight dislocations of opposite sign. Each lies 18 Å from the nearest other, and the cell was strained to cancel its mean stress, except along the line. They were begun undissociated, and the cell is too small for widely split partials. One dislocation takes the defect.", "method": "Plane-wave PAW DFT in our DFT code, at 0 K, with no vibrations or spin–orbit coupling. Every run has a cutoff of 330 eV (the middle of its fade, and below the program's default for many elements) and Gaussian smearing of 0.01 eV. r²SCAN relaxed the structures, at its own lattice. The values in HSE06 and a dielectric-dependent r²SCAN hybrid (8.5% exact exchange, which is 1/ε∞ in r²SCAN) are single points on those. Each supercell's energy follows our DFT code's search for lower electronic states, magnetic ones included. The reference is a perfect supercell of 576 atoms with the same length along the line. Forces are under 0.02 eV/Å, at the k-point (¼, ¼, ¼). Charged cells have Kumagai and Oba's correction, with r²SCAN's static permittivity (a mean of 11.7), and the two cells are aligned by the potential at the atoms farthest from the cores. A charge counts only where our own test finds its carriers bound to the defect, and not spread through the cell or along a core. A carrier that only a hybrid's own relaxation would trap is missed.", "search": "At the core the learned potential PET-MAD made 96 relaxations, from unlike hollows and other places and from random leaps. At each charge of the main search another learned potential relaxed 76 starts. DFT relaxed 15 structures: the lowest of those, and at other charges its own lowest. The perfect crystal was searched likewise, with 10 in DFT.", "known_errors": "This kind of calculation missed its small check against measurements. In Si, r²SCAN binds neutral O 44% and neutral B 90% more strongly than measured, and neutral Au 53% more weakly, though measurements average over sites. A weaker check of sites, mostly against images of nitride alloys, passed with 9 of 10: in eight cases in GaN, AlN and diamond (four from one experiment) r²SCAN puts the solute on the observed side of the core, as its size alone would, and in GaN it picks the dislocation that gathers more Al, but not the one that gathers more Mg. Binding energies in other hosts, and the charge levels, are unchecked. In 15 repeats, a cell with 1.8 times the atoms changed r²SCAN's binding by 0.025 eV (3%) on average, and by up to 0.08 eV (20%) for a charged dopant in GaAs. In 5, a longer line changed it by 0.016 eV (1%) on average. In 29 random cases, two searches from different seeds, one twice as wide and neither with exchanges of atoms, gave main values within 0.05 eV in 25. For a vacancy and an interstitial in SiC they differed by 0.6 and 0.7 eV (19 and 66%). In 6 cases the energy at some charge differed by over 0.1 eV, so the other charges and the levels are less sure. On 67 bindings in 14 semiconductors, r²SCAN in VASP differed by 0.024 eV (2%) on average, and at most by 0.18 eV (43%), for Cu in InP. That leaves out five in which VASP ended in another spin state, and those in which it gave no value. In 58 tests of r²SCAN, PBEsol and RPBE on small cells, these settings gave forces within 0.5% of those at 600 eV with the default cores.", "doubts": ["Some of these results are doubtful; see the notes after them."], "charge": {"at_the_core": 0, "in_the_perfect_crystal": 1}, "binding_energy_eV": {"r²SCAN": 0.87, "HSE06": 0.73, "dielectric-dependent r²SCAN hybrid": 0.88}, "agreement": "All find attraction. They span 0.15 eV, or 18% of their mean size.", "by_charge": {"+3": {"r²SCAN at the core": "leaves holes in a band", "r²SCAN in the perfect crystal": "not calculated"}, "+1": {"r²SCAN at the core": "2 Si at 1.64–1.71 Å, 0.0 μB", "r²SCAN in the perfect crystal": "2 Si at 1.59 Å, 0.0 μB", "binding_eV": {"r²SCAN": 0.67, "HSE06": 0.61}}, "0": {"r²SCAN at the core": "1 Si at 1.50 Å, 1.0 μB", "r²SCAN in the perfect crystal": "2 Si at 1.62 Å, 1.0 μB", "binding_eV": {"r²SCAN": 1.1, "HSE06": 1.11}}, "−1": {"r²SCAN at the core": "1 Si at 1.50 Å, 0.0 μB, but not stable while the clean core is neutral, so the core itself may hold these carriers", "r²SCAN in the perfect crystal": "1 Si at 1.70 Å, 0.0 μB"}, "−3": {"r²SCAN at the core": "leaves electrons in a band", "r²SCAN in the perfect crystal": "leaves electrons in a band"}}, "charge_levels": {"about": "Transitions between the charges that count, in eV above the perfect crystal's valence edge, so with no shallow, hydrogen-like ones. HSE06 has only the charges that r²SCAN makes stable, or nearly so, in or near its gap, at the core or in the crystal. The core's are given only within the window in which the clean core stays neutral, as judged by the clean array's bands and by opening a bond to trap two carriers.", "r²SCAN": {"crystal's_gap": 0.77, "in_the_perfect_crystal": {"+1/−1": 0.56}, "window": [0.21, 0.34], "at_the_core": "none found", "binding_eV_with_the_Fermi_level_at_the_window's_ends": [0.69, 0.82]}, "HSE06": {"crystal's_gap": 1.15, "in_the_perfect_crystal": {"+1/−1": 0.81}, "window": [0.23, 0.73], "at_the_core": {"+1/0": 0.46}, "binding_eV_with_the_Fermi_level_at_the_window's_ends": [0.61, 0.89]}}, "by_place": {"about": "r²SCAN's binding at each unlike place that it relaxed, with the charge +1 there and in the perfect crystal. It leaves out 1 where the defect didn't hold that charge or the other dislocation changed, which may be lower.", "columns": ["x from the core's middle (Å)", "y", "the clean site's volume (% over the crystal's)", "nearest atoms", "binding (eV)"], "rows": [[-0.5, 0.4, 0.2, "2 Si at 1.64–1.71 Å", 0.67], [0.6, -3.1, 6.8, "2 Si at 1.71–1.73 Å", 0.65], [-1.1, -3.2, 9.2, "2 Si at 1.66–1.68 Å", 0.4], [4.2, -3.3, 5.0, "2 Si at 1.66–1.67 Å", 0.38]]}, "structures_in_r²SCAN": {"about": "Of the main states. Atoms are given in Å from the guest, with z along the line, and at the core y normal to {111}. The crystal's nearest neighbours are 2.36 Å apart. An interstitial's clean site is the six nearest atoms of the clean cell. A Löwdin charge depends on its basis, and suits only a comparison of the two places.", "clean_core": {"period_ang": 7.7, "in_7.70_ang_of_line": {"rings_of_3_4_5_or_7_atoms": {"5": 5, "7": 6}, "atoms_without_their_four_usual_neighbours": {}}, "shortest_and_longest_bonds_ang": {"Si–Si": [2.28, 2.54]}, "least_and_greatest_bond_angle_deg": [91, 138]}, "at_the_core": {"ang_from_the_core's_middle": 0.3, "side": "level with its middle", "clean_site's_Voronoi_volume_percent_over_the_crystal's": 3.1, "electron's_potential_energy_at_the_clean_site_over_the_far_atoms'_eV": -0.0, "nearest_atoms": "1 Si at 1.50 Å", "host_atoms_that_moved_over_0.3_bonds": 1, "Lowdin_charge_e": -0.09, "moment_added_to_the_cell_muB": 1.0, "guest's_Hirshfeld_moment_muB": 0.01, "atoms": ["H 0.00 0.00 0.00", "Si -0.27 0.54 1.38", "Si 1.85 0.46 -1.69", "Si 2.74 -0.51 0.29", "Si -2.23 -0.58 1.73", "Si -0.28 0.66 -2.83", "Si 1.89 0.45 2.30", "Si -0.66 2.80 1.12", "Si -2.16 -0.53 -2.20", "Si -3.32 0.23 -0.30", "Si -0.27 -3.54 0.03", "Si 2.16 -2.86 0.23", "Si -1.56 -2.85 -1.96", "Si -1.59 -2.88 1.90", "Si 2.42 2.70 -1.23", "Si 1.46 3.57 0.76", "Si -1.76 3.56 -0.75", "Si -0.70 2.92 -2.71"]}, "in_the_perfect_crystal": {"nearest_atoms": "2 Si at 1.59 Å", "host_atoms_that_moved_over_0.3_bonds": 0, "Lowdin_charge_e": -0.11, "moment_added_to_the_cell_muB": 0.0, "charge_correction_eV": 0.07, "atoms": ["H 0.00 0.00 0.00", "Si 0.00 -1.59 0.00", "Si 0.00 1.59 0.00", "Si -1.15 2.03 1.98", "Si 1.15 -2.03 1.98", "Si -2.29 -2.03 0.00", "Si 2.29 2.03 0.00", "Si -1.15 2.02 -1.99", "Si 1.15 -2.02 -1.99", "Si 0.01 1.18 3.85", "Si -0.01 -1.18 3.85", "Si -3.35 1.18 1.92", "Si -3.34 -1.18 1.94", "Si 3.35 -1.18 1.92", "Si 3.34 1.18 1.94", "Si -3.35 1.18 -1.92", "Si -3.34 -1.18 -1.94", "Si 3.35 -1.18 -1.92", "Si 3.34 1.18 -1.94", "Si -0.01 -1.18 -3.86", "Si 0.01 1.18 -3.86"]}}, "notes_on_the_results": {"doubts": ["In r²SCAN the clean cell would itself take up charge at that Fermi level, so the neutral line isn't the true reference there."]}, "run_times": ["r²SCAN relaxation of the host alone in the dipole's cell, with a search for lower electronic states, in our DFT code (576 atoms): 521 s on 32 vCPUs (Intel Xeon).", "a search of a defect's sites and shapes, with the learned potential PET-MAD, 2 runs (576 atoms): 301 to 396 s each on 16 vCPUs (AMD EPYC).", "r²SCAN relaxation of the defect in the dipole's cell, with a search for lower electronic states, in our DFT code, 15 runs (577 atoms): 28 to 158 s each on one H100.", "relaxations with a learned potential, and not DFT, 10 runs (577 atoms): 9 to 24 s each on one shared H100.", "r²SCAN relaxation of the host after the guest has left, in the dipole's cell, with a search for lower electronic states, in our DFT code, 3 runs (576 atoms): 27 to 36 s each on one H100.", "HSE06 single point of the defect in the dipole's cell, with a search for lower electronic states, in our DFT code, 4 runs (577 atoms): 49 to 57 s each on one H100.", "HSE06 single point of the host alone in the dipole's cell, with a search for lower electronic states, in our DFT code (576 atoms): 46 s on one H200.", "r²SCAN relaxation of carriers that the clean core traps, in the dipole's cell, with a search for lower electronic states, in our DFT code, 2 runs (576 atoms): 480 to 506 s each on 32 vCPUs (AMD EPYC).", "dielectric-dependent r²SCAN hybrid single point of the defect in the dipole's cell, with a search for lower electronic states, in our DFT code (577 atoms): 65 s on one H100.", "dielectric-dependent r²SCAN hybrid single point of the host alone in the dipole's cell, with a search for lower electronic states, in our DFT code (576 atoms): 60 s on one H200.", "r²SCAN relaxation of the host alone in the perfect supercell, with a search for lower electronic states, in our DFT code (576 atoms): 321 s on 32 vCPUs (AMD EPYC).", "r²SCAN relaxation of the defect in the perfect supercell, with a search for lower electronic states, in our DFT code, 9 runs (577 atoms): 432 to 1,337 s each on 32 vCPUs (AMD EPYC, Intel Xeon).", "r²SCAN relaxation of the defect in the perfect supercell, with a search for lower electronic states, in our DFT code (577 atoms): 61 s on one H100.", "HSE06 single point of the defect in the perfect supercell, with a search for lower electronic states, in our DFT code (577 atoms): 58 s on one H200.", "HSE06 single point of the host alone in the perfect supercell, with a search for lower electronic states, in our DFT code (576 atoms): 47 s on one H100.", "HSE06 single point of the defect in the perfect supercell, with a search for lower electronic states, in our DFT code, 2 runs (577 atoms): 48 to 57 s each on one H100.", "dielectric-dependent r²SCAN hybrid single point of the defect in the perfect supercell, with a search for lower electronic states, in our DFT code (577 atoms): 59 s on one H200.", "dielectric-dependent r²SCAN hybrid single point of the host alone in the perfect supercell, with a search for lower electronic states, in our DFT code (576 atoms): 56 s on one H200."]}